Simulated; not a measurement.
{"material": "amorphous SiO₂/largely crystalline HfO₂ with an oxide layer of Ca, at 3.6×10¹⁴ cations/cm²", "family": "thinner and thicker dipole layers between amorphous silica and largely crystalline hafnia", "design": {"dopant": "Ca", "codopant": null, "share": 50, "cations": 4}, "added_cations_1e14_per_cm2": {"Ca": 3.63}, "method": "Learned potentials made this structure. NEP89 quenched the two films, and PET-MAD relaxed them, and then, with every mass set to 25 u, melted the middle of the stack at 5000 K, held it at 3200 K for 4.5 ps, cooled it to 1400 K in 9 ps and then to 100 K, and relaxed it. r²SCAN at 500 eV (PAW, Γ point, dipole correction) then relaxed it for up to 12 steps, towards 0.12 eV/Å. Atoms tagged 0 stayed where the potentials put them, and those tagged 2 moved as one body. The undoped stacks' and crystalline oxides' values were calculated beforehand in the DFT code, with the same PAW files. A threshold shift is the vacuum step of a blank, which is the same stack with a layer of HfO₂, less this stack's. The blank's layer has as many cations as this one. What HSE06 adds to the blank is taken from a blank with eight. No cell was tested for whether bonds still join the silica to the hafnia.", "check_against_measurements": "At this dose the method failed its check. With La, Al and Y, mean shifts from the blank were 0.165 V off, where predicting no shift gives 0.166, though the three came out in the measured order. From the stack with no layer, which wasn't the check's zero, they were 0.05 V off. The measured values were interpolated or scaled from other doses, and the other elements and quantities are unchecked at this one. No measured shift was compared for Ca.", "limits": "There is no silicon channel, gate metal or fixed charge, and the layer was put at the interface by hand. The potentials have no explicit long-range electrostatics. PET-MAD's energies favour large dipoles more than r²SCAN's do, so it probably exaggerates differences between layers. The slab's free faces can set its gap. The melt's height is fixed by an assumed volume for each oxide, which the added thickness mostly repeats.", "note": "This is one small glass. Its step scatters from glass to glass by 0.6 to 1.2 V, depending on the layer, so only the mean of many is a prediction. A state's shares are as the DFT code divides it among the atoms, and another division would give other shares.", "zero_of_the_shifts": "The blank only adds HfO₂ to HfO₂, which should shift nothing, yet its vacuum step lies 0.21 ± 0.05 V from that of the stack with no layer, for an unknown cause. So the zero of these shifts is unsure by about that much, and those from the blank were mostly more negative than the measured ones.", "threshold_shift_of_all_cells_V": {"mean": -0.455, "standard_error": 0.08, "cells": 128, "mean_from_the_stack_with_no_layer": -0.241}, "r2SCAN": {"vacuum_step_hafnia_less_silica_eV": -2.091, "slab_gap_eV": 3.553, "highest_filled_state_shares": {"O": 0.94, "Si": 0.04, "Hf": 0.0, "Ca": 0.01}, "lowest_empty_state_shares": {"O": 0.4, "Si": 0.0, "Hf": 0.6, "Ca": 0.0}, "threshold_shift_V": 1.432, "largest_force_left_eV_per_angstrom": 0.09, "dopants": {"Ca": {"effective_coordination_number": 4.79, "oxygen_bond_angstrom": 2.343, "share_of_its_oxygens_on_Si": 0.63, "share_of_its_oxygens_on_Hf": 0.58}}, "Si_O_Si_bridges": 42, "oxygens_on_one_Si": 12, "O_O_bonds": 0}, "structure_from_the_learned_potentials": {"cell_angstrom": [10.5, 10.5, 27.0], "elements": "O O Si O O Si O O O O Si Si O Si O O Si Si Si O Si O O O Si Si O O O O Si Si O O O O Si O O O O O Si O Si Si O Si O O O O Si O O O O O O O O Si O Si Si Si O O Si O O O O O Hf O O O O O O Hf Hf Hf Hf O Hf Hf O O O O O O O Hf O Hf O O O O O O Hf O Hf Hf O O Hf O Hf O O O O O Hf Hf Hf O O Hf O O O Hf O O O Hf Hf O O Hf O O O O Hf Hf O O Ca O Ca Ca O O Ca O", "tags": "10011100110111100111001010010100011010000001010000110001011001111111010121122121211112211111222221211221122211222122111111112222111221221211222211111111", "positions_angstrom": [[10.048, 5.49, 10.853], [4.109, 6.675, 7.135], [1.584, 4.051, 7.659], [8.916, 9.446, 12.012], [7.565, 6.126, 10.598], [0.786, 4.465, 10.712], [2.352, 7.379, 5.382], [8.678, 5.124, 7.276], [4.152, 0.799, 13.317], [8.711, 3.363, 9.319], [1.629, 8.667, 6.103], [8.584, 5.409, 11.624], [0.934, 10.253, 11.945], [1.627, 8.898, 9.302], [6.603, 0.076, 12.154], [1.655, 8.47, 7.729], [7.398, 9.168, 8.192], [4.25, 8.399, 10.535], [7.871, 10.332, 11.134], [3.58, 3.887, 16.238], [3.836, 0.393, 5.96], [2.869, 3.189, 7.191], [0.276, 7.74, 12.702], [0.127, 3.354, 7.494], [2.698, 7.58, 14.954], [7.943, 5.652, 5.912], [7.91, 9.407, 5.092], [0.197, 8.685, 10.065], [6.96, 10.434, 7.271], [4.617, 9.634, 9.562], [5.672, 6.67, 7.555], [6.789, 10.482, 5.651], [5.194, 10.15, 5.41], [2.122, 10.437, 9.287], [4.483, 8.987, 12.041], [5.534, 3.272, 6.317], [10.496, 8.918, 11.696], [0.074, 8.82, 5.615], [6.182, 8.06, 8.251], [6.534, 6.389, 6.224], [7.602, 4.289, 5.039], [2.514, 9.981, 5.708], [3.943, 3.288, 5.961], [3.979, 1.659, 10.06], [9.007, 8.393, 5.817], [5.23, 10.07, 12.967], [3.984, 0.674, 7.566], [2.973, 6.073, 6.129], [8.116, 2.613, 6.942], [3.692, 1.853, 5.206], [0.177, 2.96, 10.98], [1.657, 4.384, 9.318], [9.042, 3.619, 7.79], [3.614, 4.779, 5.307], [7.008, 1.477, 5.006], [5.1, 7.051, 10.427], [8.846, 6.849, 5.265], [1.885, 4.821, 11.862], [8.287, 3.752, 11.779], [8.65, 8.45, 7.416], [5.913, 5.393, 8.523], [3.687, 0.432, 9.143], [8.558, 1.266, 10.899], [9.07, 2.755, 10.763], [2.186, 4.75, 13.5], [6.024, 5.719, 10.177], [1.372, 7.664, 15.925], [5.556, 4.516, 11.061], [7.038, 2.917, 5.776], [7.626, 9.64, 9.713], [1.665, 5.462, 6.88], [0.881, 4.285, 14.332], [0.527, 5.948, 21.987], [3.458, 3.742, 13.448], [0.043, 2.491, 15.327], [8.167, 7.689, 19.979], [5.447, 0.694, 20.174], [2.699, 8.024, 10.192], [8.212, 2.437, 21.933], [4.201, 9.547, 18.26], [0.522, 2.448, 21.992], [5.313, 9.447, 16.421], [2.758, 7.352, 17.852], [1.907, 10.489, 13.578], [2.486, 4.093, 17.919], [0.52, 9.45, 21.994], [6.919, 4.188, 21.56], [8.145, 7.616, 17.794], [1.645, 9.591, 17.726], [1.879, 1.758, 14.587], [4.052, 5.802, 18.316], [7.004, 2.607, 17.792], [8.167, 4.186, 19.975], [8.212, 9.434, 21.939], [5.446, 4.193, 20.17], [1.669, 7.699, 21.565], [0.197, 0.696, 20.176], [2.852, 0.738, 17.863], [2.917, 7.705, 19.978], [1.588, 2.338, 17.399], [9.678, 0.767, 16.443], [8.167, 0.685, 19.98], [5.446, 7.697, 20.172], [4.132, 2.565, 18.372], [3.934, 2.328, 14.802], [0.195, 7.698, 20.178], [4.331, 2.444, 20.46], [6.918, 7.689, 21.563], [9.305, 3.967, 15.993], [6.865, 5.186, 17.166], [1.667, 0.698, 21.568], [8.216, 5.933, 21.934], [9.582, 2.443, 20.462], [5.8, 3.008, 15.272], [5.77, 2.442, 21.987], [2.963, 9.45, 21.938], [2.62, 6.226, 14.068], [3.868, 7.662, 16.119], [5.5, 3.765, 17.131], [0.076, 9.342, 16.504], [8.5, 4.18, 17.807], [9.166, 2.003, 14.083], [5.82, 9.532, 14.381], [8.219, 0.905, 17.86], [2.918, 4.196, 19.974], [2.968, 5.948, 21.929], [2.965, 2.452, 21.936], [9.584, 5.942, 20.461], [2.908, 8.902, 14.108], [9.134, 7.968, 16.073], [1.531, 5.817, 17.811], [9.58, 9.445, 20.465], [6.916, 0.688, 21.565], [9.164, 9.409, 18.268], [5.774, 5.942, 21.984], [4.335, 5.945, 20.456], [9.243, 5.98, 18.354], [0.196, 4.193, 20.176], [9.463, 2.469, 18.42], [6.95, 0.1, 16.565], [1.672, 4.196, 21.563], [4.33, 9.446, 20.463], [5.769, 9.442, 21.991], [2.918, 0.702, 19.981], [3.758, 3.455, 11.068], [6.356, 8.033, 17.298], [8.301, 10.433, 14.389], [7.739, 3.779, 14.097], [0.331, 9.968, 14.65], [3.97, 0.704, 16.187], [10.186, 6.516, 14.44], [8.499, 5.783, 13.178]]}, "structure_after_r2SCAN": {"cell_angstrom": [10.5, 10.5, 27.0], "elements": "O O Si O O Si O O O O Si Si O Si O O Si Si Si O Si O O O Si Si O O O O Si Si O O O O Si O O O O O Si O Si Si O Si O O O O Si O O O O O O O O Si O Si Si Si O O Si O O O O O Hf O O O O O O Hf Hf Hf Hf O Hf Hf O O O O O O O Hf O Hf O O O O O O Hf O Hf Hf O O Hf O Hf O O O O O Hf Hf Hf O O Hf O O O Hf O O O Hf Hf O O Hf O O O O Hf Hf O O Ca O Ca Ca O O Ca O", "tags": "10011100110111100111001010010100011010000001010000110001011001111111010121122121211112211111222221211221122211222122111111112222111221221211222211111111", "positions_angstrom": [[10.093, 5.491, 10.833], [4.109, 6.675, 7.135], [1.584, 4.051, 7.659], [9.01, 9.43, 11.992], [7.605, 6.128, 10.588], [0.832, 4.477, 10.689], [2.352, 7.379, 5.382], [8.678, 5.124, 7.276], [4.299, 0.732, 13.23], [8.724, 3.373, 9.321], [1.629, 8.667, 6.103], [8.631, 5.408, 11.605], [1.035, 10.199, 11.876], [1.65, 8.887, 9.292], [6.715, 0.069, 12.112], [1.655, 8.47, 7.729], [7.398, 9.168, 8.192], [4.286, 8.361, 10.49], [7.977, 10.323, 11.102], [3.769, 3.814, 16.105], [3.836, 0.393, 5.96], [2.869, 3.189, 7.191], [0.367, 7.703, 12.664], [0.127, 3.354, 7.494], [2.88, 7.515, 14.848], [7.943, 5.652, 5.912], [7.91, 9.407, 5.092], [0.219, 8.645, 10.034], [6.96, 10.434, 7.271], [4.626, 9.602, 9.52], [5.672, 6.67, 7.555], [6.789, 10.482, 5.651], [5.194, 10.15, 5.41], [2.134, 10.428, 9.284], [4.607, 8.934, 11.982], [5.534, 3.272, 6.317], [10.574, 8.878, 11.66], [0.074, 8.82, 5.615], [6.182, 8.06, 8.251], [6.534, 6.389, 6.224], [7.602, 4.289, 5.039], [2.514, 9.981, 5.708], [3.943, 3.288, 5.961], [4.012, 1.611, 10.075], [9.007, 8.393, 5.817], [5.364, 10.008, 12.897], [3.984, 0.674, 7.566], [2.973, 6.073, 6.129], [8.116, 2.613, 6.942], [3.692, 1.853, 5.206], [0.236, 2.971, 10.954], [1.703, 4.387, 9.3], [9.042, 3.619, 7.79], [3.614, 4.779, 5.307], [7.008, 1.477, 5.006], [5.106, 6.995, 10.405], [8.846, 6.849, 5.265], [1.964, 4.828, 11.801], [8.357, 3.746, 11.769], [8.65, 8.45, 7.416], [5.913, 5.393, 8.523], [3.7, 0.406, 9.134], [8.674, 1.247, 10.867], [9.132, 2.754, 10.744], [2.344, 4.698, 13.409], [6.071, 5.694, 10.166], [1.555, 7.58, 15.82], [5.645, 4.472, 11.042], [7.038, 2.917, 5.776], [7.68, 9.624, 9.703], [1.665, 5.462, 6.88], [1.058, 4.228, 14.259], [0.744, 5.881, 21.859], [3.584, 3.661, 13.298], [0.217, 2.409, 15.201], [8.384, 7.622, 19.85], [5.664, 0.627, 20.046], [2.72, 8.012, 10.189], [8.429, 2.371, 21.805], [4.434, 9.492, 18.153], [0.739, 2.381, 21.864], [5.521, 9.364, 16.318], [2.957, 7.272, 17.735], [2.078, 10.428, 13.457], [2.698, 4.016, 17.793], [0.737, 9.384, 21.866], [7.137, 4.122, 21.432], [8.35, 7.556, 17.664], [1.871, 9.513, 17.602], [2.048, 1.69, 14.483], [4.261, 5.732, 18.186], [7.207, 2.523, 17.657], [8.385, 4.12, 19.847], [8.429, 9.367, 21.811], [5.664, 4.127, 20.042], [1.886, 7.632, 21.437], [0.414, 0.629, 20.048], [3.074, 0.664, 17.734], [3.134, 7.638, 19.85], [1.808, 2.254, 17.311], [9.883, 0.706, 16.337], [8.384, 0.619, 19.852], [5.664, 7.63, 20.044], [4.347, 2.5, 18.245], [4.093, 2.268, 14.657], [0.412, 7.632, 20.05], [4.549, 2.378, 20.331], [7.135, 7.622, 21.435], [9.499, 3.897, 15.879], [7.066, 5.088, 16.965], [1.884, 0.632, 21.44], [8.434, 5.866, 21.805], [9.8, 2.376, 20.334], [5.978, 2.904, 15.13], [5.988, 2.375, 21.859], [3.18, 9.383, 21.81], [2.83, 6.153, 13.975], [4.053, 7.602, 16.008], [5.699, 3.672, 16.971], [0.281, 9.275, 16.396], [8.684, 4.112, 17.674], [9.329, 1.934, 13.98], [5.967, 9.442, 14.291], [8.434, 0.838, 17.742], [3.135, 4.13, 19.846], [3.185, 5.882, 21.8], [3.182, 2.385, 21.808], [9.802, 5.876, 20.333], [3.056, 8.842, 14.011], [9.316, 7.93, 15.948], [1.739, 5.738, 17.702], [9.798, 9.379, 20.337], [7.133, 0.622, 21.437], [9.39, 9.341, 18.155], [5.991, 5.876, 21.856], [4.552, 5.879, 20.328], [9.433, 5.913, 18.221], [0.414, 4.127, 20.048], [9.666, 2.412, 18.294], [7.17, -0.002, 16.463], [1.889, 4.129, 21.435], [4.547, 9.379, 20.335], [5.987, 9.375, 21.863], [3.135, 0.636, 19.853], [3.798, 3.508, 10.87], [6.549, 7.931, 17.189], [8.469, 10.34, 14.303], [7.89, 3.739, 14.061], [0.525, 9.92, 14.561], [4.169, 0.63, 16.06], [10.328, 6.442, 14.375], [8.578, 5.778, 13.159]]}, "run_times": ["melt and quench of 2 cells with the learned potential PET-MAD, 64 runs (152 atoms): 1,801 to 5,402 s each on 4 vCPUs (AMD EPYC, Intel Xeon).", "r²SCAN relaxation, 128 runs (152 atoms): 85 to 883 s each on 16 vCPUs (AMD EPYC, Intel Xeon).", "HSE06 single point, 4 runs (152 atoms): 352 to 643 s each on 16 vCPUs (AMD EPYC, Intel Xeon)."]}